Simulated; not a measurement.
{"formula": "HfTiC", "space_group": "P3m1", "property": "orbital make-up of the electronic states", "method": {"name": "r²SCAN, with Löwdin's projections of the states", "program": "our DFT code", "known_error": "In our tests on 61 crystals, our DFT code and VASP agreed within 0.05 eV on a centre and 1 point on a share nine times in ten, but another choice of orbitals often changes a share by 10 to 60% of itself, and typically moves a centre by 0.1 eV, or by 0.3 for an early metal's d and 0.7 for a metal's p."}, "notes": ["Our DFT code projects the states on free atoms' orbitals, made orthogonal by Löwdin's method, and our own script averages over energy, so counts and shares are approximate.", "A shell's centre is the mean energy of the middle 80% of its filled states, over all its element's atoms, and its marks are the means around their 10% and 90% points. Its count includes its share of the bonds, so a formally empty shell has one too.", "Energies are from the Fermi level, and states are counted down to −17 eV. A shell may have gaps between its marks, so its centre is a mean and needn't be a level. Weight in a distant band can pull a mark far out, and the centre too.", "Densities of states are of both spins, and are converged to about 5%, except beside narrow peaks and in dips. Those at the Fermi level are averaged over about 0.1 eV, so beside a steep edge they take in its tail.", "The rest of the states lies in shells that aren't named, such as most elements' outer s, or in no orbital, as between the atoms. Most metals' empty p shells aren't projected on, so their neighbours' counts and shares take in part of that weight.", "These states are calculated without spin–orbit coupling, which would split Hf 5d."], "values": {"filled_shells": {"Hf 5d": {"electrons_per_atom": 2.9, "centre_eV": -2.35, "lower_mark_eV": null, "upper_mark_eV": -0.4}, "Ti 3d": {"electrons_per_atom": 2.7, "centre_eV": -1.91, "lower_mark_eV": -5.7, "upper_mark_eV": -0.3}, "C 2p": {"electrons_per_atom": 3.4, "centre_eV": -3.44, "lower_mark_eV": -4.9, "upper_mark_eV": -2.0}}, "states_at_the_fermi_level_per_eV_per_atom": 0.58, "mean_states_per_eV_per_atom_in_ranges_from_the_fermi_level": {"−1.5 to 0 eV": 0.75, "−0.3 to 0 eV": 0.53, "0 to 0.3 eV": 0.9, "0 to 1.5 eV": 0.57}, "shares_at_the_fermi_level_percent": {"Ti 3d": 45, "Hf 5d": 37, "C 2p": 6, "the rest": 12}, "states_at_the_fermi_level_per_eV_per_atom_of_its_element": {"Hf 5d": 0.64, "Ti 3d": 0.79, "C 2p": 0.11}}, "structure": {"cell": {"a": 3.181, "c": 5.106}, "sites": [["Hf", "1a", 0, 0, 0], ["Ti", "1b", "1/3", "2/3", 0.4722], ["C", "1c", "2/3", "1/3", 0.2571]], "relaxed_in": "r²SCAN", "starting_structure": "a calculated one from the Alexandria database"}, "ground_state": {"method": "r²SCAN", "program": "our DFT code", "energy_above_hull_meV_per_atom": 89, "magnetic_order": "none"}, "notes_on_the_results": {"notes": ["Part of Hf 5d lies far down, among the s bands, which pull its lower mark down to −7.5 eV, so that isn't given as a value.", "Within 1.5 eV of the Fermi level the density of states, per eV and atom and averaged over about 0.1 eV, is highest (1.26) at −0.75 eV. It stays above half of that from −0.97 to −0.33 eV. Within 1.5 eV of the Fermi level it is lowest (0.23) at +1.00 eV."]}, "run_times": {"this_property": ["Our DFT code, r²SCAN single point with density of states (3 atoms, 1,183 k-points, 7,488-point k-mesh for the density of states): 37 s on 4 vCPUs (AMD EPYC)."]}}